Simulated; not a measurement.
{"formula": "K3CeBi3S8", "space_group": "R-3m", "property": "band gap", "method": {"name": "HSE06, without phonons or spin–orbit coupling, but for the values that name the coupling", "program": "dft", "known_error": "In our three tests on gaps that end in an empty f level, HSE06 without spin–orbit coupling lay 0 to 1.1 eV above the measured optical gap."}, "notes": ["The change that spin–orbit coupling makes to the gap is from HSE06 made self-consistent with it.", "Coordinates of k are in the reciprocal axes of the conventional cell.", "The remaining notes are on the crystal's structure and ground state.", "r²SCAN leaves the 4f electron of trivalent Ce at the Fermi level, which can make an insulator a metal. A partly filled 4f shell has several states in r²SCAN, and a calculation can end in one that is up to 0.1 eV per atom above the lowest."], "caution": "The crystal's structure or ground state is in some doubt; see the notes after the results.", "structure": {"cell": {"a": 8.154, "c": 22.242}, "sites": [["K", "9d", 0.5, 0, 0.5], ["Ce", "3a", 0, 0, 0], ["Bi", "9e", 0.5, 0, 0], ["S", "6c", 0, 0, 0.2622], ["S", "18h", 0.1618, 0.8382, 0.0679]], "relaxed_in": "r²SCAN+rVV10", "starting_structure": "a calculated one from the Alexandria database"}, "values": {"band_gap_eV": 2.24, "gap_type": "indirect, but nearly direct", "valence_top_at": "zone-boundary point k = (0.5, 0, 0.5)", "conduction_bottom_at": "zone-boundary point k = (0, 0, 1.5)", "least_direct_gap_eV": 2.27, "least_direct_gap_at": "zone-boundary point k = (0.5, 0, 0.5)", "band_gap_with_spin_orbit_eV": 2.0, "gap_type_with_spin_orbit": "indirect", "least_direct_gap_with_spin_orbit_eV": 2.13}, "ground_state": {"method": "r²SCAN+rVV10", "program": "dft", "energy_above_hull_meV_per_atom": 25, "band_gap_eV": 1.23, "band_gap_with_spin_orbit_eV": 1.14, "magnetic_order": "none"}, "notes_on_the_results": {"notes": ["The remaining notes are on the crystal's structure and ground state.", "Its Ce comes out tetravalent, with no moment, which is doubtful in a compound without N, O, F or Cl: in our tests Ce was trivalent in all 30 such compounds that had a gap and a measured structure, though most of their formulas ask for that. So the real crystal, if it exists, may have moments on Ce, and then a narrower gap or none, whatever the method's usual error."]}, "run_times": {"this_property": ["HSE06 single point with band energies, 2 runs (15 atoms): 38 s (2×2×2 k-mesh, bands at 1 k-point) and 3.5 min (50 k-points, bands at 3 k-points) on 16 vCPUs (Intel Xeon).", "HSE06+SOC single point with band energies (15 atoms, 2×2×2 k-mesh, bands at 1 k-point): 6.1 min on 16 vCPUs (Intel Xeon).", "Together these used 2.7 vCPU-hours."]}}